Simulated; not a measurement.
{"formula": "MgAg5", "space_group": "C2/m", "property": "plasma frequency and Fermi velocity", "method": {"name": "r²SCAN", "program": "The DFT code and BoltzTraP2 26.3.1", "known_error": "In our tests on 28 metals, its plasma frequencies missed the measured ones by 13% in the median and were mostly too high, most of all in the magnets Fe and FeSn, at 1.7 and 2.6 times the measured."}, "notes": ["BoltzTraP2 interpolated the bands from 4057 irreducible k-points. The sums over the Fermi surface are at 300 K, without spin–orbit coupling. The plasma frequency is Drude's, unscreened. All electrons are taken to have one mean free path λ, which isn't calculated. Correlations that make electrons heavier are left out."], "values": {"plasma_frequency_eV": 8.3, "rms_fermi_velocity_1e5_m_per_s": 13.0, "resistivity_times_mean_free_path_1e-16_ohm_m2": 9.59, "lowest_plasma_frequency_eV": 8.05, "highest_plasma_frequency_eV": 8.5, "resistivity_times_mean_free_path_along_best_axis_1e-16_ohm_m2": 9.17, "resistivity_times_mean_free_path_along_worst_axis_1e-16_ohm_m2": 10.2}, "structure": {"cell": {"a": 5.037, "b": 8.736, "c": 5.033, "beta": 109.48}, "sites": [["Mg", "2a", 0, 0, 0], ["Ag", "2d", 0, 0.5, 0.5], ["Ag", "4g", 0, 0.3336, 0], ["Ag", "4h", 0, 0.1667, 0.5]], "relaxed_in": "r²SCAN", "starting_structure": "a calculated one from the Alexandria database"}, "ground_state": {"method": "r²SCAN", "program": "dft", "energy_above_hull_meV_per_atom": 7, "magnetic_order": "none"}, "notes_on_the_results": {"notes": ["The plasma frequency is 8.50 eV at 7° from [10−1], 8.33 along b and 8.05 at 7° from [101], with a root mean square of 8.30. On their own k-mesh, these sums have 0.27 states per eV and atom at the Fermi level.", "The resistivity times λ is 9.17 × 10⁻¹⁶ Ω m² at 10° from [10−1], 9.50 along b and 10.2 at 10° from [101], with a harmonic mean of 9.59."]}, "run_times": {"this_property": ["r²SCAN single point with band energies, 11 runs (6 atoms, 8×8×8 k-mesh): from 7 s (bands at 775 k-points) to 18 s (bands at 1,015 k-points) on 16 vCPUs, summing to 2.1 min.", "BoltzTraP2, band interpolation and Boltzmann transport, 3 runs (6 atoms, 5 bands): from 11 s (205 irreducible k-points) to 20 s (1,550 irreducible k-points) on 4 vCPUs (AMD EPYC), summing to 46 s.", "BoltzTraP2, band interpolation and Boltzmann transport (6 atoms, 5 bands, 4,057 irreducible k-points): 49 s on 32 vCPUs (Intel Xeon).", "Together these used 64 vCPU-minutes."]}}